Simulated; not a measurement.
{"formula": "LaCo2Si2", "space_group": "I4/mmm", "property": "electron–phonon coupling and superconductivity", "method": {"name": "An attempt at harmonic phonons and their coupling to the electrons by linear response in r²SCAN, without spin–orbit coupling, and then at the isotropic Eliashberg equations, with an assumed μ* of 0.13, the conventional value (arXiv:cond-mat/9604124), which we take at the phonons' root mean square energy", "program": "dft", "known_error": "In our tests on 39 superconductors it gave 0.3 to 5.5 times the measured transition temperature, and typically 1.3 times, on 20 its λ was typically 1.5 times the value inferred from experiment, and a few metals that hardly superconduct, or don't, got transitions of up to 12 K."}, "notes": ["The remaining notes are on the crystal's structure and ground state.", "r²SCAN can give a metal moments that are too large, or that the real one lacks, and can choose the wrong order."], "caution": "Some of these results are doubtful; see the notes after them.", "values": {"electron_phonon_coupling_lambda": null, "superconducting_temperature_K": null}, "structure": {"cell": {"a": 4.017, "c": 10.055}, "sites": [["La", "2a", 0, 0, 0], ["Co", "4d", 0, 0.5, 0.25], ["Si", "4e", 0, 0, 0.3578]], "relaxed_in": "r²SCAN", "starting_structure": "a calculated one from the Materials Project"}, "ground_state": {"method": "r²SCAN", "program": "dft", "energy_above_hull_meV_per_atom": 0, "magnetic_order": "antiferromagnetic"}, "notes_on_the_results": {"notes": ["No value is given. The ground state has moments, which a run in PBEsol didn't keep, and this calculation is of the crystal without them.", "The run's numbers follow all the same. They may be far off.", "The DFT code relaxed the crystal again in r²SCAN, where its volume is 1.2% smaller and its cell's proportions change by 5%. Linear response gave its harmonic phonons and their coupling to the electrons, on a mesh that stands for a supercell 11 Å wide. The electrons' smearing of 0.4 eV, with which the phonons were calculated, can hide a weak charge-density wave. For the sums over the Fermi surface, the phonons and their coupling were interpolated onto a much denser mesh.", "Coupling: λ = 0.25, with 0.49 states per eV per atom at r²SCAN's Fermi level. The density of states is averaged over much less than 0.1 eV, and a mean over that range differs from it. The phonons that couple have a logarithmic mean of 19.2 meV and a root mean square of 25.9 meV, so λ⟨ω²⟩ = 167 meV². That product goes inversely as the mass of the atoms that move, so it weighs light atoms most, and compares the strength of scattering only between crystals of like masses. The highest phonon is 47.6 meV.", "Phonons under 19.1 meV give half of λ. By wavevector, the 44% of the zone that couples most strongly gives half. The three lowest of the 15 branches give 43%. By the atoms that move, La gives 0.09, Co gives 0.08 and Si gives 0.08.", "Transition: the isotropic Eliashberg equations give none down to 0.1 K with an assumed repulsion of μ* = 0.13, or even 0.10.", "The coupling makes the electrons 1 + λ = 1.25 times as heavy, and with that their heat capacity over the temperature is γ = 7.21 mJ/(mol K²) per formula unit. The bands alone give a plasma energy of E = 4.0 eV and a Fermi speed of v = 0.45 × 10⁶ m/s, in the mean over directions. With no isotropic transition, no gap, penetration depth or coherence length is given.", "With an eighth of the points on the mesh for the Fermi surface, λ comes out within 1%. The full mesh's density of states is within 3% of the converged one. The phonons' own mesh wasn't refined. At q = (0.5, 0, 0.5) in the reciprocal axes of the cell that is given, where a distortion would double the primitive cell, the phonons are merely interpolated, so an instability there could be missed.", "The remaining notes are on the crystal's structure and ground state.", "In its magnetic order, a distortion strains the crystal by up to 1.3%, which is averaged out in the structure that is given."]}, "run_times": {"this_property": ["r²SCAN single point, 2 runs (5 atoms): 4 s (128 k-points) and 9 s (1,125 k-points) on 4 vCPUs (AMD EPYC).", "r²SCAN relaxation (5 atoms, 512 k-points, 6 steps): 10 s on 4 vCPUs (AMD EPYC).", "r²SCAN DFPT electron–phonon coupling with its ground state, Boltzmann resistivity and Eliashberg equations (5 atoms, 432 k-points, 16-point q-mesh, 8,192-point fine k- and q-mesh): 39 min on 16 vCPUs (AMD EPYC).", "Together these used 10 vCPU-hours."]}}